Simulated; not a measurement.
{"formula": "MgZr4", "space_group": "I4/m", "property": "magnetic ground state among collinear orders", "method": {"name": "r²SCAN", "program": "dft", "known_error": "On metals with no moment on V to Ni or in an f shell in our tests, it told rightly whether a magnet has a net moment or is an antiferromagnet in 4 of 7, gave moments to 7 of 18 that have no magnetic order, and made weak magnets' moments several times too large. Its competing phases and elements may have used any of our builds. Put on one zero, their energies agreed within 0.13 meV per atom in nine of ten, but about one magnetic run in fifty ended in another state."}, "notes": ["The moments are spins alone, and a site's is that within a sphere whose radius is about 0.4 of its atom's shortest bond.", "The polarisation is averaged over about 0.1 eV."], "caution": "Some of these results are doubtful; see the notes after them.", "structure": {"cell": {"a": 7.227, "c": 4.385}, "sites": [["Mg", "2a", 0, 0, 0], ["Zr", "8h", 0.1891, 0.3875, 0]], "relaxed_in": "r²SCAN", "starting_structure": "a calculated one from the Alexandria database"}, "values": {"magnetic_order": "ferromagnetic", "kind_of_order_is_decided_in_this_method": false, "net_moment_μB_per_formula_unit": 0.35, "magnetisation_T": 0.036, "site_moments_μB": {"Zr": 0.06}, "spin_polarisation_at_fermi_level_percent": 24, "list_of_orders": [{"order": "parallel spins", "energy_meV_per_magnetic_atom": 0}, {"order": "no moments", "energy_meV_per_magnetic_atom": 0.7}]}, "ground_state": {"method": "r²SCAN", "program": "dft", "energy_above_hull_meV_per_atom": 66}, "notes_on_the_results": {"notes": ["By their coarse meshes of k-points, the list's energies can be several meV off.", "The magnetic order is undecided, since the lowest states are too close to rank with confidence. One of them has no moments, and the values are for another. DFT often gives a metal weak moments that the real one lacks, so this one's may not be real.", "This is the lowest state found from seven collinear starts. The list's distances and energies, per Zr, are from rougher runs with fewer k-points, on the structure relaxed from parallel spins. With the full k-points, and relaxed only where that promised a gain, the best other state lies 0.8 meV per Zr higher."]}}